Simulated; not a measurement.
{"film": "amorphous In–Ga–Zn oxide (In:Ga:Zn = 4:1:1)", "defect": "one added H", "method": "Plane-wave PAW DFT in VASP 6.6.1, with the potentials In_d, Ga_d_GW, Zn, O and H, at 450 eV, in a periodic amorphous cell of about 72 metal atoms, made self-consistent at the one k-point (¼, ¼, ¼). Each run begins with a rough one in PBEsol, which in a charged cell gives a BRMIX warning, as it starts from neutral atoms. Every run is a single point at a structure that r²SCAN relaxed in our DFT code, in a cell that a learned potential had quenched. A defect's structure is a minimum from a search about one site. It needn't be the lowest there, nor its charge the stable one. The cell has one defect for about 100 O, and a uniform background cancels any charge. Its O are matched to the perfect film's by the least movement, which also names any vacant site, and a distance from the defect is from the nearest of that site and its H. r²SCAN and LAK are meta-GGAs, and HSE06 is a screened hybrid. A shift is a core electron's binding energy, as XPS sees it, less its element's mean in the perfect cell. An initial-state shift has no hole, and is that of the depth of r²SCAN's 1s level, for the metals too. A shift with the hole comes from the cost in total energy of taking an electron from one atom's O 1s, In 3d, Ga 2p or Zn 2p shell and out of the cell, while the valence electrons relax, without spin, and the atoms and the other core electrons are held. That cost less the 1s level's depth is set against its mean over eight O, or two atoms of that metal, drawn at random from the perfect cell, and the difference is added to the initial-state shift. A defect's cell is aligned with the perfect one on the levels of the half of the atoms that lie furthest from the defect. The atoms described are any hydroxyl's O, the nearest metal to any H on metal and, where electrons are trapped, the nearby metal or pair of metals whose spheres gain most s electrons in r²SCAN. Beside an H, those must also match the metals that hold the electrons in our DFT code. If that leaves no O or no metal, the most changed one is added, which is that within 4 Å whose 1s level the defect moves most, up or down. In, Ga and Zn count as bonded to O within 2.65, 2.35 and 2.5 Å, and to H within 2.45, 2.2 and 2.25, and H to O within 1.3.", "film's_making": "The film is modelled by 7 cubic, periodic and stoichiometric cells of 174 atoms, with no surface and no hydrogen of their own. A learned potential cooled each from a melt, at 10 K/ps from 1,900 to 700 K, at no pressure. 1 more of this film's cells was dropped for beginning to crystallise. r²SCAN relaxed the cells to zero pressure, though a cube keeps a shear stress of about 1 GPa, and aged them: it put a vacancy (neutral, and +2) or a proton at each O, or a hydride beside each metal atom, relaxed, undid that and relaxed again, and kept any form that was over 0.04 eV lower with no O–O or metal–metal bond. A wider search can still find lower ones. A sputtered or ALD film isn't made so, and its structure may differ.", "known_errors": "An initial-state shift can have the wrong sign beside a defect: in our first 450 or so defects, r²SCAN's hole added 0.4 to 1.0 eV at a hydroxyl, and took 0.3 to 1.0 eV from a metal with trapped electrons, 0.2 ± 0.1 from a hydride's metal and 0.1 ± 0.2 from an O beside a vacancy. Beside a charged defect that was alone, with no free carriers, the shifts would be roughly 0.2 eV higher for each positive charge and lower for each negative one, which can be 100% of them, and that isn't added. The few drawn atoms leave the zero of the shifts with a hole unsure by about 0.04 eV, or 8% of a shift of 0.5 eV. In five defects' cells, a cutoff of 600 eV or four k-points moved r²SCAN's shifts by at most 0.01 eV, or 2% of their mean size. Between gases, such shifts were within about 5% of those of PySCF with all electrons, though each metal had only two or three gases. No larger cell was tried, and no second code has repeated a film.", "lab_check": "Against hydroxyls' measured O 1s shifts in eight crystalline hydroxides and oxyhydroxides, r²SCAN's were 14% (0.16 eV) off on average, mostly too small, which passes our bar of 25%. LAK's and HSE06's were 12% off. In amorphous InGaZnO₄, ZnGa₂O₄ and ZnAl₂O₄, seven separations of O 1s from a metal's line, less the same in that metal's own oxide, were 92% (0.23 eV) off in r²SCAN, which misses that bar, though the sources themselves scatter by 0.1 to 0.3 eV. The shifts of metal–metal bonds in GaSe and InSe had the right sign and were 33% too small, but are too few for a test. No shift at a vacancy or a hydride was checked.", "series": "XPS shifts: added H atoms in amorphous In–Ga–Zn oxide (In:Ga:Zn = 4:1:1)", "cell": {"name": "cell 7, site 106", "atoms_with_no_defect": "In48 Ga12 Zn12 O102", "side_Å": 13.24, "film's_density_g/cm³": 6.37}, "charge": "+1", "hydrogen_is": "a hydroxyl", "atoms_within_4_Å_of_the_defect_or_described_below,_by_their_numbers_in_this_cell,_xyz_in_Å": "H 174: 0.00 0.00 0.00; O 137: -0.61 -0.59 -0.49; O 161: 1.70 0.22 0.24; In 21: 1.40 -1.86 -0.34; In 18: -2.10 1.07 -1.04; O 98: -0.31 1.42 -2.20; In 6: -1.76 -1.92 0.67; O 79: -1.18 -0.81 2.32; Ga 59: 2.25 0.71 -1.52; Ga 54: 1.90 1.25 1.71; O 109: 1.61 -0.85 -2.20; In 0: -0.26 -0.65 -3.14; O 106: -2.04 2.55 0.48; O 77: -0.04 -3.34 0.08; O 136: -3.34 -0.53 0.00; O 88: 1.84 -2.30 1.81; O 159: -2.30 -0.66 -2.60; In 42: 0.53 -1.31 3.42; O 93: 1.14 2.95 1.92; O 163: 1.43 0.65 3.39; O 138: 2.30 2.48 -1.80", "about_this_form": ["The film doesn't go back once this defect is undone, so its changes include a lasting rearrangement."], "atoms": [{"line": "O 1s of atom 137", "is": "a hydroxyl's O", "neighbours_(and_how_many_O_each_metal_has)": "In at 2.11 Å (6 O), In at 2.29 Å (6 O), In at 2.38 Å (6 O); H at 0.980 Å", "from_the_defect_Å": 0.98, "in_the_perfect_film": "In at 2.07 Å (6 O), In at 2.16 Å (6 O), In at 2.23 Å (6 O), In at 2.41 Å (6 O)", "moved_from_there_Å": 0.17, "initial-state_shift_in_r²SCAN_eV": 0.4, "of_which_the_change_from_the_perfect_film_eV": 1.18, "shift_with_the_hole_eV": {"r²SCAN": 1.14, "LAK": 1.26, "HSE06": 1.15}}, {"line": "In 3d of atom 6", "is": "the most changed metal within 4 Å", "neighbours": "O at 2.07, 2.11, 2.22, 2.22, 2.26 and 2.30 Å; nearest metal Ga at 3.06 Å", "from_the_defect_Å": 2.69, "in_the_perfect_film": "O at 2.07, 2.10, 2.16, 2.25, 2.25 and 2.32 Å; nearest metal Ga at 3.04 Å", "moved_from_there_Å": 0.14, "initial-state_shift_in_r²SCAN_eV": 0.19, "of_which_the_change_from_the_perfect_film_eV": 0.51, "shift_with_the_hole_eV": {"r²SCAN": 0.23, "LAK": 0.22, "HSE06": 0.24}}], "other_atoms_within_4_Å": {"columns": "the atom (and its neighbours), its distance from the defect in Å, its initial-state shift in r²SCAN, and the change in that from the perfect film, in eV", "rows": ["O 161 (InGa2, was In2Ga2) 1.73 0.35 -0.22", "In 21 (6 O) 2.35 0.33 0.31", "In 18 (6 O) 2.58 -0.09 0.09", "O 98 (In3) 2.64 -0.48 0.08", "O 79 (In3) 2.72 -0.32 0.09", "Ga 59 (4 O) 2.81 -0.01 -0.09", "Ga 54 (4 O) 2.85 -0.10 -0.33", "O 109 (In2Ga) 2.86 -0.07 0.12", "In 0 (6 O) 3.22 -0.18 0.34", "O 106 (In3) 3.30 -0.56 -0.05", "O 77 (In3Zn) 3.34 0.29 0.26", "O 136 (In4) 3.38 0.02 0.28", "O 88 (In4) 3.46 0.16 0.09", "O 159 (In4) 3.53 -0.56 0.04", "In 42 (6 O) 3.70 -0.03 0.07", "O 93 (In3Ga) 3.70 0.06 -0.19", "O 163 (In2GaZn) 3.74 0.27 -0.07", "O 138 (In2Ga) 3.83 0.23 -0.09"]}, "initial-state_shifts_in_r²SCAN_of_the_cell's_101_O_other_than_a_hydroxyl's": {"mean_change_from_the_perfect_film_of_the_12_within_4_Å_eV": 0.03, "greatest_eV": {"here": 1.18, "at_the_same_sites_in_the_perfect_film": 0.93}, "number_over_+0.8_eV": {"here": 1, "at_the_same_sites_in_the_perfect_film": 1}}, "rough_addition_to_the_shifts_beside_the_defect_if_it_were_alone,_with_no_background_or_free_carriers,_as_a_point_charge_in_the_film's_calculated_static_permittivity_eV": 0.18, "mean_seconds_for_one_hole_on_16_vCPUs,_with_the_last_two_starting_from_r²SCAN's_orbitals": {"the start in PBEsol": 326, "r²SCAN": 449, "LAK": 550, "HSE06": 2997}, "run_times": ["r²SCAN ground state, with core levels and field gradients, in VASP, 2 runs (174 to 175 atoms): 529 to 791 s each on 16 vCPUs (AMD EPYC, Intel Xeon).", "single points with a core hole in r²SCAN, then LAK, then HSE06, in VASP, 2 runs (175 atoms): 4,274 to 4,373 s each on 16 vCPUs (AMD EPYC, Intel Xeon).", "LAK ground state, with core levels and field gradients, in VASP (175 atoms): 524 s on 16 vCPUs (AMD EPYC).", "HSE06 ground state, with core levels and field gradients, in VASP (175 atoms): 3,409 s on 16 vCPUs (Intel Xeon)."]}